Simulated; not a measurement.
{"formula": "CaScMgIn", "space_group": "F-43m", "property": "optical response and colour of a metal", "method": {"name": "r²SCAN", "program": "dft", "known_error": "In our tests on 21 metals, its reflectance near 633 nm missed the measured one by 4 percentage points in the median, but by 19 to 28 in copper, TiN and AuAl₂, and in an earlier test by 38 in VN."}, "notes": ["The spectrum is that of independent particles, without local fields or spin–orbit coupling. The free electrons' damping isn't calculated, but taken as 0.1 eV. The transitions between bands are smeared by 0.1 eV, and their lifetimes, which would smooth peaks and dips, are left out.", "A reflectance is a flat surface's at normal incidence, and the colour is that of its mirror reflection in daylight. They and ε are means over polarisations. The film is free-standing and has that mean ε, and the sunlight is AM1.5G. The sphere is far smaller than the wavelength, and a value for a range is a mean over photon energy. The dip is the lowest clear local minimum from 390 to 750 nm, and its place is only rough.", "The lowest plasmon is taken as the first energy at which ε₁ rises through zero with an ε₂ under 2, or under 5 if that zero is sharp. The strongest peak of energy loss can lie far higher. Over 8 eV ε₁ often grazes zero, so the plasmon can be many eV wide, and another zero could have counted. Its energy hasn't been tested against measurement."], "structure": {"cell": {"a": 7.397}, "sites": [["Ca", "4a", 0, 0, 0], ["Sc", "4b", 0.5, 0.5, 0.5], ["Mg", "4c", 0.25, 0.25, 0.25], ["In", "4d", 0.75, 0.75, 0.75]], "relaxed_in": "r²SCAN", "starting_structure": "a calculated one from the Alexandria database"}, "values": {"unscreened_plasma_energy_of_free_electrons_eV": 2.71, "lowest_plasmon_eV": 11.5, "interband_onset_eV": null, "reflectance_percent": {"450 nm": 48, "550 nm": 47, "633 nm": 53, "650 nm": 55}, "permittivity_at_633_nm": {"ε1": -3.1, "ε2": 14}, "dip_in_reflectance": {"wavelength_nm": 530, "reflectance_percent": 46}, "interband_ε2": {"0.5 eV": 67, "0.75 eV": 50, "1 eV": 19, "1.25 eV": 20, "1.5 eV": 27, "2 eV": 13, "3 eV": 13, "5 eV": 5.3}, "plasmonic_quality_−ε1/ε2_at_633_nm": 0.23, "colour_CIELAB": {"L*": 75, "a*": 4, "b*": 0, "C*": 4}, "sunlight_absorbed_by_an_opaque_piece_percent": 44, "daylight_through_a_10_nm_film_percent": 33, "absorption_of_a_small_sphere_in_water_um2_per_um3": {"400 to 700 nm": 19, "700 to 1350 nm": 6.2}, "mean_interband_ε2_from_800_to_2500_nm": 38}, "ground_state": {"method": "r²SCAN", "program": "dft", "energy_above_hull_meV_per_atom": 73, "magnetic_order": "none"}, "notes_on_the_results": {"notes": ["The mean ε₁ first rises through zero at 0.36 eV, but with an ε₂ of 51 that is too damped to count as a plasmon. The lowest zero that is sharp, or has little loss, is the plasmon at 11.50 eV.", "Up to 8 eV, the mean ε₂ of the transitions between bands has local peaks of 104 at 0.6 eV and 28 at 1.4 eV. It is already over 1 at 0.3 eV, the lowest energy that is looked at, so no onset is given. A clear window, in which it stays under 1 just above the plasmon, is looked for only where the plasmon lies under 5 eV.", "The absorption of a small sphere of it in water has no strong, clear peak between 0.5 and 5 eV, but rises to 98 μm² per μm³ by 5 eV. The sphere's plasmon needs ε₁ near −3.5 and a small ε₂."]}, "run_times": {"this_property": ["r²SCAN single point with independent-particle optics (4 atoms, 9×9×9 k-mesh, 62 bands, k·p interpolation between the k-points): 25 s on 4 vCPUs (AMD EPYC)."]}}